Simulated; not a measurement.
{"material": "amorphous Sn₃₉Ga₃₇In₂₄ oxide", "family": "amorphous oxide semiconductors", "design": {"base": "In", "second": "Sn", "second_percent": 39, "third": "Ga", "third_percent": 37, "fourth": null, "fourth_percent": 0}, "nominal_atomic_percent": {"Ga": 13.73, "In": 8.91, "O": 62.89, "Sn": 14.47}, "method": "The learned potential PET-MAD-S 1.6 cooled 6 melts of about 98 atoms (starting temperature 3200 to 4300 K) at 71 to 94 K/ps, with its pressure corrected to DFT's, to 45% of their starting temperature, and then to 300 K in a few ps. r²SCAN+rVV10 then relaxed each glass's atoms and volume at 0 K. Springs kept the hot anions from pairing. So fast a quench leaves more disorder than a real glass has, and the composition may really crystallise or unmix. VASP then calculated the cells in r²SCAN+rVV10 at one k-point, without spin. A cell counts as relaxed if no force is over 0.15 eV/Å. A learned potential proposes how the ions follow a strain or a field, and directions in which it slides are pinned. That can leave one cell's modulus a fifth too high. The moduli are Voigt's averages, an upper bound. Neighbours are counted within 1.32 times the cation's usual distance to its three nearest anions, and their means are over the cations. The mean bond length averages each kind of bond's median. The formation energy is from the elements' crystals and molecules, whose runs had their own cutoff and k-meshes, with no correction. The electrons' responses are plain r²SCAN's. ε∞ is from our DFT code, by perturbation theory on a 3×3×3 mesh, with the cells as VASP had relaxed them. The ions' part of κ is VASP's, with Born charges from a finite field at one k-point. The spectrum is VASP's, of independent electrons on a 3×3×3 mesh, with the empty bands raised by HSE06's shift. Tauc's line is fitted where α is 30,000 to 200,000 per cm, and no gap is given where it ends well below the cells' lowest transitions. The index is at 633 nm, from our DFT code's ε∞, with that spectrum's dispersion.", "check_against_measurements": {"summary": "Against measurements on dense films and bulk glasses of oxides and oxynitrides, this method's mean error, and its root-mean-square error in a change, were: density 1% low and 5% (45 cases); Young's modulus 18% low and 21% (29 cases); index 1% high and 3% (34 cases); dielectric constant κ 3% low and 37% (76 cases); Tauc gap 13% low and 23% (31 cases, and 1 with no value). Over amorphous materials of all sorts, they were 1% high and 2% for 50 bond lengths, and 1% high and 13% for 53 coordination numbers. No formation energy or thermal conductivity was compared. Those cases had ε∞ from VASP's finite field at one k-point, so the index and κ with our DFT code's ε∞ haven't been compared with measurements.", "properties": {"density": {"bar": "met", "least_change_taken_as_resolved": "12%"}, "Young's modulus": {"bar": "missed, with an error in a change of 21% (23% among films), against a bar of 11% and 64% for predicting no change", "least_change_taken_as_resolved": "26%"}, "refractive index": {"bar": "missed, with an error in a change of 4.1% among films, against a bar of 3.5% and 19% for predicting no change", "least_change_taken_as_resolved": "7%"}, "dielectric constant κ": {"bar": "missed, with an error in a change of 37% (45% among films), against a bar of 15% and 90% for predicting no change", "least_change_taken_as_resolved": "57%"}, "mean bond length": {"bar": "missed, with an error in a change of 2.7% among films, against a bar of 2% and 22% for predicting no change", "least_change_taken_as_resolved": "4%"}, "mean coordination number": {"bar": "missed, with an error in a change of 13% (15% among films), against a bar of 10% and 69% for predicting no change", "least_change_taken_as_resolved": "17%"}}}, "density_g_per_cm3": {"mean": 6.326, "standard_error": 0.056, "cells": 6}, "youngs_modulus_gpa": {"mean": 126.314, "standard_error": 5.865, "cells": 6}, "refractive_index": {"mean": 2.096, "standard_error": 0.008, "cells": 4}, "static_dielectric_constant": {"mean": 14.273, "standard_error": 0.31, "cells": 4}, "mean_coordination": {"mean": 5.429, "standard_error": 0.047, "cells": 6}, "mean_bond_length_angstrom": {"mean": 2.038, "standard_error": 0.006, "cells": 6}, "formation_energy_ev_per_atom": {"mean": -1.843, "standard_error": 0.006, "cells": 6}, "reuss_lower_bound_on_youngs_modulus_gpa": 113.261, "neighbours": {"Ga": {"O": {"number": 4.85, "median_distance_angstrom": 1.911}}, "In": {"O": {"number": 5.865, "median_distance_angstrom": 2.168}}, "O": {"Ga": {"number": 1.054, "median_distance_angstrom": 1.911}, "In": {"number": 0.829, "median_distance_angstrom": 2.168}, "Sn": {"number": 1.318, "median_distance_angstrom": 2.058}}, "Sn": {"O": {"number": 5.706, "median_distance_angstrom": 2.058}}}, "notes_on_the_results": {"remarks": ["HSE06's highest filled and lowest empty levels at Γ, which may be a defect's, lie 2.49, 2.28, 2.30, 2.28 eV apart in the cells. It puts the six levels on each side of the gap 1.14 eV further apart, on average, than r²SCAN does.", "No Tauc gap is given, since the fitted line ends below the cells' lowest transitions.", "The cells' own indices are 2.086, 2.089, 2.089, 2.119, and those cells' mean density is 6.272 g/cm³."]}, "run_times": ["melt and quench on the learned potential PET-MAD-S 1.6, 6 runs (97 to 100 atoms): 4,520 to 6,127 s each on 4 vCPUs (Intel Xeon).", "r²SCAN response to a field in our DFT code, 4 runs (97 atoms): 26 to 35 s each on one H100."]}